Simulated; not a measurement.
{"formula": "Cs2Hg2PdCl8", "space_group": "C2/m", "property": "electric field gradients and quadrupole couplings", "method": {"name": "r²SCAN+rVV10", "program": "dft", "known_error": "These runs use's own PAW data, which differ from the ground state's."}, "notes": ["The gradients are for atoms at rest. Vzz is the tensor's principal value of largest size. A coupling is the size of eQVzz/h, for the isotope's tabulated quadrupole moment Q (Stone, IAEA, INDC(NDS)-0833, 2021). A site's number counts its element's sites in the structure's order.", "Spin–orbit coupling is left out, which can move the gradients at and beside Hg. In our tests it moved some heavy elements' by next to nothing, and Bi's in Bi₂Se₃ by over half.", "We haven't compared a gradient at Hg with measurement, so the known error doesn't cover it.", "The remaining notes are on the crystal's structure and ground state.", "In our tests on compounds of Rh, Ir, Pd, Pt or Au with oxygen or a halogen, the gap in r²SCAN+rVV10 was typically 30 to 50% narrower than HSE06's, which may itself be too wide."], "values": {"sites": {"Cs": {"Vzz_1e21_V_per_m2": -6.18, "asymmetry": 0.56, "isotope": "133Cs", "quadrupole_coupling_size_MHz": 0.512, "highest_NQR_line_MHz": 0.106}, "Hg": {"Vzz_1e21_V_per_m2": -49.6, "asymmetry": 0.29, "Vzz_axis": "towards a neighbouring Cl", "isotope": "201Hg", "quadrupole_coupling_size_MHz": 464, "highest_NQR_line_MHz": 235}, "Pd": {"Vzz_1e21_V_per_m2": null}, "Cl1": {"Vzz_1e21_V_per_m2": 21.3, "asymmetry": 0.05, "isotope": "35Cl", "quadrupole_coupling_size_MHz": 42.0, "highest_NQR_line_MHz": 21.0}, "Cl2": {"Vzz_1e21_V_per_m2": 21.7, "asymmetry": 0.16, "isotope": "35Cl", "quadrupole_coupling_size_MHz": 42.9, "highest_NQR_line_MHz": 21.6}, "Cl3": {"Vzz_1e21_V_per_m2": 16.5, "asymmetry": 0.36, "isotope": "35Cl", "quadrupole_coupling_size_MHz": 32.5, "highest_NQR_line_MHz": 16.6}}}, "structure": {"cell": {"a": 11.91, "b": 6.831, "c": 9.917, "beta": 111.79}, "sites": [["Cs", "4i", 0.39, 0, 0.1705], ["Hg", "4i", 0.1303, 0, 0.4008], ["Pd", "2a", 0, 0, 0], ["Cl", "4i", 0.0823, 0, 0.692], ["Cl", "4i", 0.3418, 0, 0.5085], ["Cl", "8j", 0.1275, 0.2375, 0.1434]], "relaxed_in": "r²SCAN+rVV10", "starting_structure": "a calculated one, made by putting other elements into a structure from the Materials Project or the Crystallography Open Database and relaxing it with the learned potential PET-OMat"}, "ground_state": {"method": "r²SCAN+rVV10", "program": "dft", "energy_above_hull_meV_per_atom": 0, "magnetic_order": "none"}, "notes_on_the_results": {"notes": ["In 10²¹ V/m², Vzz comes out as −18.7 (asymmetry 0.00) at Pd. That isn't given as a value, since it's what is left of large parts that cancel, on which our codes have disagreed."]}, "run_times": {"this_property": ["r²SCAN+rVV10 single point with electric field gradients (13 atoms, 98 k-points): 28 s on 4 vCPUs (Intel Xeon)."]}}